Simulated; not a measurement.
{"step": "Ta((CH3)3CN)(N(CH3)2)* → Ta((CH3)3CN)* + N(CH3)2*", "face": "TaSi₂(10-12)", "about": "Part of a network of reactions for the thermal atomic layer deposition of TaSi2 on itself. The slab was cut from the crystal at rev-vdW-DF2's lattice (a = 4.800, c = 6.586 Å), and is 7.6 Å thick, with its lowest 52% of atoms held and Si outermost. In rev-vdW-DF2 it had the lowest surface energy of 24 endings of 6 low-index faces that aren't polar, each in its smallest cell, at chemical potentials midway between those of the film's equilibria with its two neighbouring solids. In rev-vdW-DF2's tests of this slab with Cl, CO and an adatom, a finer k-mesh than the energies' moved an energy of adsorption by up to 0.009 eV (0.6%), a wider cell (where the site was the same) by 0.01 eV (0.7%), and more held layers by 0.06 eV (3.8%), where the percentages are of those energies' mean size.", "method": "Plane-wave PAW DFT in our DFT code. rev-vdW-DF2 made the structures and vibrations, from starts that learned potentials proposed, and r²SCAN+rVV10, optB88-vdW and RPBE are single points on those structures. optB88-vdW is close kin to rev-vdW-DF2, so their agreement shows little, and RPBE has no dispersion, so it binds large fragments too weakly. A star marks what is adsorbed. Each fragment is alone in its cell on a clean face, where a film that grows is crowded and rough. Energies are electronic, with no zero-point energy unless they say so. The slab is Ta27Si60, with its lowest 45 atoms held, in a cell of 1.53 nm² by 25 Å, with a dipole correction. Its k-mesh is 2×2 shifted for structures and 3×3 shifted for energies, which are extrapolated from a Gaussian smearing of 0.2 eV. Each energy had a search for lower electronic states. rev-vdW-DF2's also tested for a magnet, and the other methods have spin only where it found one. Wavenumbers are with the slab held still, so by the reduced mass the stretch of a bond to one of its atoms is too low, by up to about half where that atom is much the lighter. Reactants and products are each at their lowest found, and apart, from runs that aren't among those timed here. Atoms count as bonded within 1.22 times the sum of their covalent radii plus 0.1 Å, and hollows of different stacking aren't told apart.", "search": "The learned potential PET-MAD began 18 scans and 40 guesses with the bonds half made, and refined the lowest, which it also tried at 24 other places. Another learned potential climbed from 32 copies of the lowest tops. DFT tried 2 of the lowest paths, and a lower one may exist. Moves between sites and conformers are taken to be faster than the step. One calculator jumped between all these structures, which is the likely cause of any warning on its trajectory's energy.", "known_errors": ["Against 15 barriers of small molecules on Ru, Rh, Ir and NiAl, derived from measurements (three are those of functionals that match molecular beams, one of them RPBE), the mean absolute error was 0.41 eV (46% of the mean size) in rev-vdW-DF2, 0.50 (55%) in r²SCAN+rVV10, 0.35 (39%) in optB88-vdW and 0.16 (18%) in RPBE. On average rev-vdW-DF2 put the 7 from the gas 0.56 eV (77%) too low, the 5 splittings on the surface 0.29 eV (31%) too low and the 3 recombinations 0.28 eV (22%) too high. In rev-vdW-DF2, 29 differences between them of over 0.2 eV (0.87 on average) were 58% off, and 86% had the right sign. So rev-vdW-DF2 missed our pass mark (0.2 eV and 25%, with differences under 50% off and 85% right in sign). RPBE met it. Trends between faces are barely tested. No measured case had a halogen, a precursor or a large ligand, or was on Mo or a silicide.", "In all 26 whole reactions that were checked against tabulated enthalpies (of metal halides, carbonyls and RuO₄), all four methods put the way from the gaseous precursor to the film too far uphill, by a mean 1.6 to 1.9 eV a molecule (47% to 57% of the mean size). Their spread doesn't show this error, and how it's shared among the steps is unknown.", "A random 162 steps were searched again on PET-MAD alone, about three times as hard and from another seed. In rev-vdW-DF2 its top was over 0.1 eV lower (about 14% of a typical barrier) in 24, and that much higher in 11. Only 10 of the lower ones were converged saddles that lead to the products, and those were at most 0.5 eV lower.", "As a test of the program alone, VASP made r²SCAN+rVV10 single points on the same structures for 1099 steps of smaller fragments without spin. Its barriers differed from our DFT code's by a mean 0.004 eV (0.6% of their mean size), and by at most 0.03."], "outcome": "The top is a saddle that was converged on DFT's forces, with a negative curvature along its mode. DFT relaxations from its two sides gave the structures before and after it. Those could stop at 0.05 eV/Å, so either may be a shelf and no true minimum.", "top_above_the_reactants_eV": {"rev-vdW-DF2": 1.18, "r²SCAN+rVV10": 1.19, "optB88-vdW": 1.22, "RPBE": 1.26, "range": "0.08 eV, 7% of their mean size (0.04 eV without RPBE)"}, "reaction_energy_eV": {"rev-vdW-DF2": 0.38, "r²SCAN+rVV10": 0.22, "optB88-vdW": 0.47, "RPBE": 0.6, "range": "0.38 eV, 91% of their mean size (0.25 eV without RPBE)", "signs": "agree"}, "rates": {"about": "By transition-state theory, at kT/h over the highest in free energy of the top and the two sides, with no tunnelling, diffusion or count of equivalent paths. Where two fragments meet, a constant is per site, and is to be multiplied by both coverages. The adsorbate's atoms vibrate harmonically on a rigid slab, with imaginary modes and those under 50 cm⁻¹ raised to that, which understates the entropy of what is loosely bound.", "°C": [200, 300, 400], "forward": {"rev-vdW-DF2_zero_point_change_to_the_top_eV": -0.02, "rev-vdW-DF2_prefactor_over_the_top_at_300_°C_per_s": "1.2e+12", "log10_rate_constant_per_s": {"rev-vdW-DF2": [-0.2, 1.9, 3.4], "r²SCAN+rVV10": [-0.4, 1.8, 3.3], "optB88-vdW": [-0.7, 1.6, 3.1], "RPBE": [-1.1, 1.2, 2.8], "range": [0.9, 0.7, 0.6], "range_without_RPBE": [0.5, 0.3, 0.3]}}, "backward": {"rev-vdW-DF2_zero_point_change_to_the_top_eV": -0.05, "rev-vdW-DF2_prefactor_over_the_top_at_300_°C_per_s": "1.4e+13", "log10_rate_constant_per_s": {"rev-vdW-DF2": [5.2, 6.6, 7.6], "r²SCAN+rVV10": [3.3, 5.1, 6.3], "optB88-vdW": [5.7, 7.0, 8.0], "RPBE": [6.6, 7.8, 8.6], "range": [3.3, 2.7, 2.3], "range_without_RPBE": [2.4, 1.9, 1.7]}}}, "in_rev-vdW-DF2": {"apart": {"Ta((CH3)3CN)(N(CH3)2)*": "Ta to 5 Si and 2 Ta; N to 1 Si and 1 Ta", "Ta((CH3)3CN)*": "Ta to 4 Si and 2 Ta; N to 1 Si and 1 Ta", "N(CH3)2*": "N to 1 Si and 1 Ta"}, "along_the_path": {"before": {"eV_against_the_top_on_the_structures_mesh": -0.88, "parting_Ta1–N20_Å": 2.32, "bonded": "Ta to 4 Si and 2 Ta; N to 1 Si and 1 Ta; N to 1 Si"}, "top": {"eV_against_the_top_on_the_structures_mesh": 0.0, "parting_Ta1–N20_Å": 4.07, "bonded": "Ta to 5 Si and 2 Ta; N to 1 Si and 1 Ta; N to 1 Si"}, "after": {"eV_against_the_top_on_the_structures_mesh": -0.06, "parting_Ta1–N20_Å": 4.3, "bonded": "Ta to 5 Si and 2 Ta; N to 1 Si and 1 Ta; N to 2 Si"}}, "at_the_top": {"bonds_to_the_slab_Å": {"Ta1–Si(s)": [2.45, 2.48, 2.7, 2.72, 3.27], "Ta1–Ta(s)": [2.99, 3.08], "N15–Si(s)": [1.76], "N15–Ta(s)": [2.36], "N20–Si(s)": [1.85]}, "own_bonds_Å": {"C2–C6": 1.53, "C6–C7": 1.53, "Ta1–C11": 2.62, "C6–C11": 1.54, "Ta1–N15": 2.13, "C6–N15": 1.5, "C16–N20": 1.46, "N20–C21": 1.46}, "bader_charge_e": -1.02, "bader_charges_e": {"Ta1": 0.97, "C2": 0.02, "C6": 0.34, "C7": 0.01, "C11": -0.08, "N15": -1.62, "C16": 0.31, "N20": -1.34, "C21": 0.31}, "work_function_eV": {"clean": 4.94, "with_it": 3.64}, "d_band_centre_of_the_bonded_atoms_when_clean_eV": 0.62, "largest_move_of_a_slab_atom_Å": 0.32, "wavenumbers_cm-1": "57i 47 73 84 100 116 121 138 162 177 203 218 230 260 269 270 280 295 310 342 385 399 473 485 508 638 759 887 887 889 913 924 994 1006 1024 1062 1112 1127 1153 1199 1204 1210 1310 1349 1371 1378 1400 1410 1419 1424 1425 1427 1428 1444 1446 1454 1458 2745 2801 2870 2873 2926 2932 2941 2945 2991 2997 2998 3000 3001 3007 3010", "structure_Å": "Ta1 0.00 0.00 0.78; C2 -2.81 -1.86 3.02; H3 -3.26 -0.91 2.69; H4 -3.39 -2.68 2.57; H5 -2.89 -1.93 4.11; C6 -1.34 -1.95 2.59; C7 -0.74 -3.30 3.01; H8 0.31 -3.38 2.68; H9 -0.78 -3.41 4.11; H10 -1.31 -4.13 2.57; C11 -0.54 -0.80 3.22; H12 0.55 -0.87 2.94; H13 -0.55 -0.81 4.32; H14 -0.96 0.20 2.93; N15 -1.17 -1.75 1.11; C16 3.36 2.48 2.40; H17 2.74 2.10 3.23; H18 4.27 2.94 2.83; H19 2.79 3.25 1.86; N20 3.75 1.41 1.48; C21 4.52 0.37 2.17; H22 3.91 -0.14 2.94; H23 4.88 -0.38 1.45; H24 5.40 0.82 2.67; Si(s) -0.06 0.03 -1.67; Ta(s) 0.70 2.56 -0.79; Ta(s) -2.45 -0.89 -0.67; Si(s) 1.78 -1.48 -0.61; Si(s) 2.51 0.88 0.21; Si(s) -0.95 -2.99 -0.12; Si(s) -1.73 1.64 0.10"}}, "run_times": ["a search for a fragment's poses with the learned potential PET-MAD (111 atoms): 1,421 s on 16 vCPUs (Intel Xeon).", "a search for a step's saddles with the learned potential PET-MAD (111 atoms): 1,676 s on 16 vCPUs (AMD EPYC).", "rev-vdW-DF2 search for a saddle and its ends in our DFT code, with the learned potential PET-MAD choosing the steps (111 atoms): 1,191 s on 16 vCPUs (Intel Xeon).", "rev-vdW-DF2 relaxation of a slab in our DFT code (87 atoms): 36 s on 16 vCPUs (AMD EPYC).", "rev-vdW-DF2 single point on a slab in our DFT code, with a search for lower electronic states, 3 runs (87 to 111 atoms): 24 to 469 s each on 16 vCPUs (AMD EPYC, Intel Xeon).", "r²SCAN+rVV10 single point on a slab in our DFT code, with a search for lower electronic states, 2 runs (87 to 111 atoms): 135 to 640 s each on 16 vCPUs (AMD EPYC, Intel Xeon).", "optB88-vdW single point on a slab in our DFT code, with a search for lower electronic states, 2 runs (87 to 111 atoms): 43 to 98 s each on 16 vCPUs (AMD EPYC).", "RPBE single point on a slab in our DFT code, with a search for lower electronic states, 2 runs (87 to 111 atoms): 48 to 98 s each on 16 vCPUs (AMD EPYC, Intel Xeon).", "searches for saddles and their ends with a learned potential, and not DFT (111 atoms): 13 s on one shared H100.", "rev-vdW-DF2 force constants of an adsorbate by finite differences in our DFT code, 4 runs (111 atoms): 1,787 to 3,015 s each on 16 vCPUs (Intel Xeon)."]}